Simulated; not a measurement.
{"title": "A matched pair for the selective deposition of HfO₂: HfCp₂Cl₂, with SiMe₃(NMe₂) as the inhibitor, on Ru(0001) and on HfO₂", "precursor": "HfCp₂Cl₂ [dichlorobis(cyclopentadienyl)hafnium]", "inhibitor": "SiMe₃(NMe₂) [(dimethylamino)trimethylsilane]", "co-reactant": "H₂O [water]", "series": ["Selective deposition: each precursor, after SiMe₃(NMe₂) [(dimethylamino)trimethylsilane], on two surfaces. The first is bare Ru(0001), and the second is amorphous HfO₂ with 6.7 OH per nm²", "Selective deposition: HfCp₂Cl₂ [dichlorobis(cyclopentadienyl)hafnium], after each inhibitor, on two surfaces. The first is bare Ru(0001), and the second is amorphous HfO₂ with 6.7 OH per nm²"], "method": "Plane-wave PAW DFT, on periodic slabs. Learned potentials quenched any glass and proposed the poses and paths, and r²SCAN+rVV10 refined the lowest, so it gives the structures, bond lengths and charges. The other functionals' energies are single points on those structures, with hybrids only where the slab has a gap. A lower pose or path may exist, and only a few sorts of first reaction were searched. On a layer those were up to three sorts at what is left of the surface, and one attack on the inhibitor.", "known_errors": "Such calculations failed our test of whether they predict a measured selectivity. A kinetic rule, which we fixed beforehand, turned their energies into a call of growth on one surface, on the other, or with no selectivity. It was right for 22 of 50 published cases (44%), where always saying “no selectivity” is right for 25. Of the 25 selective cases it got 6 and had 3 backwards, and it called 9 of the other 25 selective. Where all the functionals agreed it was right for 19 of 38. On 24 further cases it got 11, as does that same guess. This tests the slabs, the energies and that rule together, and says nothing of any one energy's accuracy. The simpler comparisons of rates that are given here weren't tested themselves, and neither they nor the methods' agreement should be read as a forecast of whether or where a film grows. Each surface is one small, ideal patch, which is taken to stay as it is. A rate is that of the most reactive site that was found, however scarce, so a face with few such sites can seem as reactive as one with many. Steps, grain boundaries, dirt, later reactions, the precursor's decomposition in the gas and the growth of nuclei are left out, so a ratio of first steps' rates isn't a film's selectivity. This method's transition states missed our check against measurements: r²SCAN+rVV10 put 18 of 19, mostly of small molecules on silicon and metals, lower against the gas than experiments do, and was off by 0.38 eV on average (76% of their mean size, or 3.7 decades in a rate at 250 °C), and rev-vdW-DF2 by 0.30 eV (59%). A second check judged r²SCAN+rVV10's mean errors by pass marks that we fixed beforehand. Its measurements are mostly of small molecules, and its desorptions mostly of weakly bound ones, near 200 K. The 55 free-energy barriers to desorption from metals were 22% off, mostly too high, which passes, but is no better than guessing one value for all (rev-vdW-DF2 was 30% off, mostly too low, and misses). Without Au and Ag r²SCAN+rVV10's error is 32%, which would miss. The 31 on bare oxides and graphite were 18% off, which passes (rev-vdW-DF2 was 29% off, and misses). The 20 prefactors of desorption were 1.5 decades off, mostly too high, which only just passes, but is no better than guessing one value for all. The 16 free-energy barriers to a first reaction on metals were 26% off, mostly too low, which misses (rev-vdW-DF2 was 26% off, mostly too low, and misses). The 14 free-energy barriers to a layer's decomposition on metals were 51% off, mostly too high, which misses, and is no better than guessing one value for all (rev-vdW-DF2 was 50% off, and misses). The worst was four times too high, in a perfect layer that left its fragments no free site, and 3 more layers gave no value. The 10 chances that a precursor reacts at a collision were 4.2 decades off, too high in 8, which misses, and is no better than guessing one value for all (rev-vdW-DF2 was 4.0 decades off, too high in 8, and misses). About half of those references are our estimates from the dose that saturates a face, whereas the calculation is for its best site. The 12 chances that H₂ or CH₄ reacts at a collision with a metal were 1.6 decades off, too high in 12, which passes (rev-vdW-DF2 was 1.0 decades off, too high in 10, and passes). The 43 full layers' densities were 27% off, which misses. On metals the outcome was right for 42 of 43 molecules that react on heating, and 18 of 27 that leave whole, which misses. Another 5 of its slowest cases hadn't ended. No rate was checked for a precursor of Mo, Ru or Hf, on a native oxide, or for any precursor on a layer.", "definitions": "Energies are electronic ones, in eV, with no zero-point term. A binding energy, a top and a reaction energy count from the surface and the molecule apart, and are negative where they lie lower. A reaction's top is its highest saddle, or what stands in for one, and its products may lie higher still. Its barrier is that top above the whole molecule's bound state, as it's given. No barrier was searched between that state and the gas or a path's start, so the desorption barrier is taken as the binding's size. A reaction's values are those of the site where its path was followed, and its product may lie lower at another. A table of the fastest reaction's rates takes each method's own fastest at each temperature. But on a layer each reaction's way in from the gas was followed too, and gives the top where it's the harder step. A layer's loss counts from the intact layer, with any co-reactant apart. It's that of one of the better-held molecules, so a weaker one may go sooner, and the last ones later. A method that has no value for it is given r²SCAN+rVV10's in the fates. Those and the uptakes are a freshly dosed layer's, before any co-reactant. A star marks what is bound to the surface, and ·H a molecule or ligand that has taken up a hydrogen.", "rates": {"about": "Rates are by transition-state theory, from each named method's energies on r²SCAN+rVV10's structures, with a value for each temperature. The spread is the range of the methods' logarithms. rev-vdW-DF2 and optB88-vdW are close kin, so their agreement shows little. Gases are ideal, with their translation, rigid rotation, symmetry number and spin. Calculated vibrations are r²SCAN+rVV10's harmonic ones, of the whole molecule and of the surface's light atoms that it engages. A small imaginary one counts as real, and any under 50 cm⁻¹ is raised to that. Estimated vibrations come from a rule of ours, which turns a gas's rigid motions into soft vibrations and is fitted to calculated ones, so their prefactors are only typical ones. On 919 calculated states, most of them outside that fit, it misses the free energy's thermal part by 12% on average (about 13-fold in a rate at 280 °C), and by far more with bulky ligands, so it's shifted to match a like calculated state where there is one. For a bulky precursor that is bonded or reacting on an insulator's layer, that shift instead comes from fits of ours to how tightly its structure is held, made on about 4,000 calculated states. With each face left out in turn, they miss those states' thermal part by 5% on average (about threefold in a rate at 250 °C). They're less sure in the most crowded states, and at a top that is no saddle. On a conductor's layer the same fits are used, and are less sure, since they were made on insulators. They're corrected there by half of their mean miss on the clean face, for that precursor or else for others. Every site is taken to cover 0.2 nm², to match the calculated one, to ignore its neighbours and to trap each molecule that strikes it while it's empty. Desorption follows from that by detailed balance. “At once” marks a constant over kT/h, about 10¹³ s⁻¹, where this theory fails and no spread is given. A reaction's rate is how fast an unreacted site is converted for good, if that were its only reaction. A product can fall back until its by-product leaves, or until a further step uses it up, which is assumed to take a second. Only the time that a site spends unreacted is counted, so a rate can exceed that step's. A layer's group that leaves as a molecule counts as lost only once it's in the gas. An H atom that splits off an arriving molecule on a metal is assumed not to return. The rate includes the wait for a molecule, so it can't exceed the collisions, and methods that all reach that limit may still differ on the barrier. Tunnelling, other conformers and a weakly bound molecule's free gliding are left out, so the spread isn't the whole error. These are single steps on an ideal face, and not rates of growth.", "celsius": [150, 250, 350], "pressures_Pa": {"precursor": 10, "inhibitor": 100, "co-reactant": 100}}, "surfaces": {"Ru(0001)": {"is": "bare Ru(0001)", "work_function_eV": {"r²SCAN+rVV10": 5.15}}, "HfO₂": {"is": "amorphous HfO₂ with 6.7 OH per nm²", "note": "This is one patch of 1.2 nm² of one glass, whose sites differ from each other and from other patches'.", "slab's_band_edges_from_the_vacuum_eV": {"r²SCAN+rVV10": {"highest_filled": -5.69}, "HSE06-D3(BJ)": {"highest_filled": -6.39, "lowest_empty": -1.07}}}}, "precursor_on_the_clean_surfaces": {"HfO₂": {"cell": "1.19 nm², 105 atoms before the gas, 1×1 k-points and 540 eV", "whole_molecule": {"held_by": "1 hydrogen bond between its Cl and the face's H", "shortest_distances_Å": {"its Cl to the face's H": 2.49}, "bader_charge_of_the_bound_molecule_e": 0.0, "binding_energy_eV": {"r²SCAN+rVV10": -1.34, "rev-vdW-DF2": -1.17, "optB88-vdW": -1.5, "HSE06-D3(BJ)": -1.7, "ωB97M-V": -1.51, "spread": "0.53 eV (40%)"}, "vibrations": "calculated", "desorption": {"log10_prefactor_per_second_at_250_C": 17.6, "log10_rate_constant_per_second": {"r²SCAN+rVV10": [2.9, 5.8, 7.7], "rev-vdW-DF2": [5.0, 7.4, 9.0], "optB88-vdW": [1.0, 4.2, 6.3], "HSE06-D3(BJ)": [-1.3, 2.3, 4.8], "ωB97M-V": [0.9, 6.3]}}}, "fastest_reaction_by_r²SCAN+rVV10_at_250_C": {"equation": "O–H* + HfCp₂Cl₂ → O–Hf(C₅H₅)₂Cl* + HCl", "sort": "exchange of its Cl with the face's O–H", "lengths_at_its_top_Å": {"O–H, parting": 2.23, "H–Cl, forming": 1.3, "Hf–O, forming": 1.94}, "reaction_energy_with_the_by_product_in_the_gas_eV": {"r²SCAN+rVV10": -0.27, "rev-vdW-DF2": -0.13, "optB88-vdW": -0.38, "HSE06-D3(BJ)": -0.49, "ωB97M-V": -0.35, "spread": "0.36 eV (133%)"}, "desorption_barrier_of_the_by_product_eV": {"r²SCAN+rVV10": 0.51, "rev-vdW-DF2": 0.46, "optB88-vdW": 0.53, "HSE06-D3(BJ)": 0.53, "ωB97M-V": 0.43, "spread": "0.10 eV (20%)"}, "vibrations": "calculated", "log10_prefactor_per_second_at_250_C": 13.4}, "other_reactions": [{"equation": "HfCp₂Cl₂ → Hf(C₅H₅)₂Cl* + Cl*", "doubts": ["Some of these results are doubtful; see the notes after them."], "r²SCAN+rVV10": {"reaction_energy_eV": -1.45}, "notes_on_the_results": {"doubts": ["At 250 °C its product mostly falls back.", "Another proposed path, which might be lower, came to nothing in DFT."]}}, {"equation": "O–H* + HfCp₂Cl₂ → O–Hf(C₅H₅)Cl₂* + CpH", "r²SCAN+rVV10": {"reaction_energy_with_the_by_product_in_the_gas_eV": -1.41}}, {"equation": "HfCp₂Cl₂ → HfC₁₀H₁₀Cl* + Cl*", "doubts": ["Some of these results are doubtful; see the notes after them."], "r²SCAN+rVV10": {"reaction_energy_eV": -1.44}, "notes_on_the_results": {"doubts": ["At 250 °C its product mostly falls back.", "One of its bonds parts where no saddle was located, so its saddle is that of another stage."]}}]}}, "inhibitor_on_the_clean_surfaces": {"Ru(0001)": {"cell": "1.01 nm², 64 atoms before the gas, 3×3 k-points and 510 eV", "whole_molecule": {"held_by": "1 bond between its N and the face's Ru", "shortest_distances_Å": {"its N to the face's Ru": 2.35}, "its_most_stretched_bond": "Si–N, by 5%", "bader_charge_of_the_bound_molecule_e": 0.03, "binding_energy_eV": {"r²SCAN+rVV10": -1.45, "rev-vdW-DF2": -1.1, "optB88-vdW": -1.15, "spread": "0.35 eV (24%)"}, "vibrations": "calculated", "desorption": {"log10_prefactor_per_second_at_250_C": 18.7, "log10_rate_constant_per_second": {"r²SCAN+rVV10": [1.7, 5.0, 7.2], "rev-vdW-DF2": [5.9, 8.4, 10.0], "optB88-vdW": [5.3, 7.9, 9.6], "spread": [4.2, 3.4, 2.8]}}}, "fastest_reaction_by_r²SCAN+rVV10_at_250_C": {"equation": "SiMe₃(NMe₂) → C₅H₁₄NSi* + H*, by C–H scission", "doubts": ["Some of these results are doubtful; see the notes after them."], "sort": "scission of one of its C–H bonds", "lengths_at_its_top_Å": {"C–H, parting": 1.45}, "bader_charge_of_the_gas's_atoms_at_its_end_e": -0.6, "vibrations": "calculated", "log10_prefactor_per_second_at_250_C": 12.0, "notes_on_the_results": {"doubts": ["Its reaction energy is that of a lower form of the product, to which no way was calculated."]}}, "other_reactions": [{"equation": "SiMe₃(NMe₂) → SiMe₃* + NMe₂*", "doubts": ["Some of these results are doubtful; see the notes after them."], "notes_on_the_results": {"doubts": ["No path was found.", "On its path the molecule comes near its periodic image, so the values include that contact.", "Its reaction energy is that of a lower form of the product, to which no way was calculated."]}}]}, "HfO₂": {"cell": "1.19 nm², 105 atoms before the gas, 1×1 k-points and 540 eV", "whole_molecule": {"held_by": "1 bond between its N and the face's Hf", "shortest_distances_Å": {"its N to the face's Hf": 2.73}, "its_most_stretched_bond": "Si–N, by 4%", "bader_charge_of_the_bound_molecule_e": 0.02, "binding_energy_eV": {"r²SCAN+rVV10": -1.17, "rev-vdW-DF2": -0.89, "optB88-vdW": -1.18, "HSE06-D3(BJ)": -1.27, "ωB97M-V": -1.31, "spread": "0.42 eV (36%)"}, "vibrations": "calculated", "desorption": {"log10_prefactor_per_second_at_250_C": 19.3, "log10_rate_constant_per_second": {"r²SCAN+rVV10": [6.9, 9.3, 10.9], "rev-vdW-DF2": [10.4, 12.1, "at once"], "optB88-vdW": [6.9, 9.3, 10.9], "HSE06-D3(BJ)": [5.8, 8.4, 10.1], "ωB97M-V": [5.3, 8.0, 9.8], "spread": [5.1, null]}}}, "fastest_reaction_by_r²SCAN+rVV10_at_250_C": {"equation": "O–H* + SiMe₃(NMe₂) → O–SiMe₃* + HNMe₂", "sort": "exchange of its NMe₂ with the face's O–H", "lengths_at_its_top_Å": {"O–H, parting": 1.67, "H–N, forming": 1.04, "Si–O, forming": 1.85}, "reaction_energy_with_the_by_product_in_the_gas_eV": {"r²SCAN+rVV10": -0.96, "rev-vdW-DF2": -0.85, "optB88-vdW": -0.94, "HSE06-D3(BJ)": -1.02, "ωB97M-V": -0.95, "spread": "0.17 eV (18%)"}, "desorption_barrier_of_the_by_product_eV": {"r²SCAN+rVV10": 0.95, "rev-vdW-DF2": 0.84, "optB88-vdW": 1.01, "HSE06-D3(BJ)": 0.97, "ωB97M-V": 0.93, "spread": "0.17 eV (18%)"}, "vibrations": "calculated", "log10_prefactor_per_second_at_250_C": 11.8}, "other_reactions": [{"equation": "SiMe₃(NMe₂) → SiMe₃* + NMe₂*, with further changes of bonds", "doubts": ["Some of these results are doubtful; see the notes after them."], "r²SCAN+rVV10": {"reaction_energy_eV": -1.41}, "notes_on_the_results": {"doubts": ["Bonds other than its own changed too, and the energies include that.", "Its reaction energy is that of a lower form of the product, to which no way was calculated."]}}]}}, "inhibitor_layers": {"Ru(0001)": {"form": "a layer of SiC₅H₁₄N from SiMe₃(NMe₂), held by C–Ru and N–Ru bonds (SiMe₃(NMe₂) → SiC₅H₁₄N* + ½ H₂)", "molecules_in_the_cell": 3, "molecules_per_nm2": 1.9, "height_Å": 5.4, "bonds_to_the_face": {"C–Ru": {"for_each_molecule": 3.0, "mean_Å": 2.33}, "N–Ru": {"for_each_molecule": 1.0, "mean_Å": 2.34}}, "share_of_the_face_hidden_from_above": 0.8, "widest_opening_with_one_missing_Å": 7.6, "energy_of_adding_the_first_eV": {"r²SCAN+rVV10": -1.65, "rev-vdW-DF2": -1.35, "optB88-vdW": -1.29, "spread": "0.36 eV (22%)"}, "loss_by_heat": {"equation": "C₅H₁₄NSi* → CH₂* + C₄H₁₂NSi*", "doubts": ["Only the scission of one of each molecule's Si–C bonds was searched. Its other bonds may part far sooner.", "Some of these results are doubtful; see the notes after them."], "vibrations": "calculated and estimated", "log10_rate_of_crossing_its_top_per_molecule_per_second": {"r²SCAN+rVV10": [10.1, 10.6, 11.0], "rev-vdW-DF2": [10.3, 10.8, 11.1], "optB88-vdW": [9.4, 10.1, 10.5], "spread": [0.9, 0.7, 0.6]}, "notes_on_the_results": {"doubts": ["By r²SCAN+rVV10 at 250 °C its product mostly falls back, so its rate of crossing is an upper limit on its decomposing by this path.", "Another proposed path, which might be lower, came to nothing in DFT.", "In C₅H₁₄NSi* → CH₂* + C₄H₁₂NSi* nothing was followed to the gas. Its products were reached by no joined path, and may still lie far above their lowest places. So the molecule may decompose nearly as fast as it crosses that top.", "Its reaction energy is that of a lower form of the product, to which no way was calculated."]}}, "loss_by_H₂O": {"equation": "C₅H₁₄NSi* + H₂O → SiMe₃(NMe₂) + OH*", "doubts": ["Some of these results are doubtful; see the notes after them."], "reaction_energy_with_the_by_product_in_the_gas_eV": {"r²SCAN+rVV10": 0.86, "rev-vdW-DF2": 0.68, "optB88-vdW": 0.64, "spread": "0.22 eV (26%)"}, "the_same_with_the_product_settled_to_a_lower_form_which_the_rates_do_not_use_eV": {"r²SCAN+rVV10": 0.73, "rev-vdW-DF2": 0.61, "optB88-vdW": 0.6, "spread": "0.13 eV (18%)"}, "vibrations": "calculated", "log10_rate_per_molecule_per_second": {"r²SCAN+rVV10": [-1.7, -0.8, -0.2], "rev-vdW-DF2": [-3.2, -1.3], "optB88-vdW": [-2.2, -1.3, -0.6]}, "notes_on_the_results": {"doubts": ["The layer is crowded, in that its weakest molecule gains 0.4 eV less than a lone one in r²SCAN+rVV10. Any one molecule's loss can relieve that, so a fast loss may only thin the layer."]}}}, "HfO₂": {"height_Å": 3.5, "bonds_to_the_face": {"Si–O": {"for_each_molecule": 1.0, "mean_Å": 1.66}}, "share_of_the_face_hidden_from_above": 0.76, "widest_opening_from_above_Å": 3.5, "widest_opening_with_one_missing_Å": 5.1, "face's_protons_left_in_the_cell": {"O–H": 5}, "energy_of_adding_the_first_eV": {"r²SCAN+rVV10": -1.02, "rev-vdW-DF2": -0.89, "optB88-vdW": -1.01, "HSE06-D3(BJ)": -1.08, "ωB97M-V": -1.03, "spread": "0.19 eV (19%)"}, "loss_by_heat": {"equation": "C₃H₉OSi* + H* → C₃H₁₀OSi", "note": "In r²SCAN+rVV10 its top is crossed far faster than this, and the rate is set by the escape of what leaves.", "reaction_energy_with_the_by_product_adsorbed_eV": {"r²SCAN+rVV10": 0.79, "rev-vdW-DF2": 0.72, "optB88-vdW": 0.72, "HSE06-D3(BJ)": 0.78, "ωB97M-V": 0.82, "spread": "0.10 eV (13%)"}, "reaction_energy_with_the_by_product_in_the_gas_eV": {"r²SCAN+rVV10": 2.28, "rev-vdW-DF2": 2.02, "optB88-vdW": 2.25, "HSE06-D3(BJ)": 2.31, "ωB97M-V": 2.36, "spread": "0.34 eV (15%)"}, "vibrations": "calculated", "log10_rate_per_molecule_per_second": {"r²SCAN+rVV10": [-7.8, -2.8, 0.5], "rev-vdW-DF2": [-4.7, -0.3, 2.6], "optB88-vdW": [-7.4, 0.8], "HSE06-D3(BJ)": [-8.2, -3.1, 0.3], "ωB97M-V": [-8.7, -3.6, -0.1]}}, "loss_by_H₂O": {"equation": "C₃H₉OSi* + H₂O → C₃H₁₀OSi + OH*", "reaction_energy_with_the_by_product_in_the_gas_eV": {"r²SCAN+rVV10": 0.47, "rev-vdW-DF2": 0.45, "optB88-vdW": 0.6, "HSE06-D3(BJ)": 0.62, "ωB97M-V": 0.55, "spread": "0.17 eV (36%)"}, "vibrations": "calculated", "log10_rate_per_molecule_per_second": {"r²SCAN+rVV10": [0.6, 1.0, 1.1], "rev-vdW-DF2": [0.1, 0.3, 0.5], "optB88-vdW": [0.1, 0.5, 0.7], "HSE06-D3(BJ)": [-0.7, -0.3, 0.0], "ωB97M-V": [-0.4, 0.3, 0.5], "spread": [1.3, 1.3, 1.1]}}}}, "precursor_on_a_full_layer": {"HfO₂": {"note": "These take the layer as given, though r²SCAN+rVV10 doesn't show it to stay at 350 °C.", "cell": "1.19 nm², with 141 atoms in the slab and its layer, 1×1 k-points and a cutoff of 540 eV", "not_searched": ["The clean face's reaction HfCp₂Cl₂ → HfC₁₀H₁₀Cl* + Cl* wasn't searched here.", "The clean face's reaction HfCp₂Cl₂ → Hf(C₅H₅)₂Cl* + Cl* wasn't searched here."], "whole_molecule": {"held_by": "no bond or hydrogen bond, going by distances", "shortest_distances_Å": {"its H to an inhibitor's H": 2.11}, "height_of_its_Hf_above_the_undisturbed_layer's_highest_heavy_atom_Å": 0.4, "bader_charge_of_the_bound_molecule_e": 0.0, "binding_energy_eV": {"r²SCAN+rVV10": -0.79, "rev-vdW-DF2": -0.66, "optB88-vdW": -1.04, "HSE06-D3(BJ)": -0.95, "ωB97M-V": -0.95, "spread": "0.38 eV (48%)"}, "vibrations": "estimated", "desorption": {"log10_prefactor_per_second_at_250_C": 17.6, "log10_rate_constant_per_second": {"r²SCAN+rVV10": [9.6, 11.1, 12.2], "rev-vdW-DF2": [11.1, 12.3, "at once"], "optB88-vdW": [8.7, 10.1], "HSE06-D3(BJ)": [7.6, 9.6, 10.8], "ωB97M-V": [7.7, 9.6, 10.9]}}}, "fastest_reaction_by_r²SCAN+rVV10_at_250_C": {"equation": "O–H* + HfCp₂Cl₂ → O–Hf(C₅H₅)₂Cl* + HCl", "doubts": ["Some of these results are doubtful; see the notes after them."], "sort": "exchange of its Cl with the face's O–H", "lengths_at_its_top_Å": {"O–H, parting": 0.97, "H–Cl, forming": 2.23, "Hf–O, forming": 3.1}, "reaction_energy_with_the_by_product_in_the_gas_eV": {"r²SCAN+rVV10": 1.85, "rev-vdW-DF2": 1.81, "HSE06-D3(BJ)": 1.72, "ωB97M-V": 1.68}, "vibrations": "estimated", "log10_prefactor_per_second_at_250_C": 11.1, "notes_on_the_results": {"doubts": ["In the learned potential its products didn't keep the equation's bonds while they lay together on the surface, so only their energy apart is given.", "Other bonds changed too, or an inhibitor was pushed up, and the energies include that."]}}, "other_reactions": [{"doubts": ["Some of these results are doubtful; see the notes after them."], "r²SCAN+rVV10": {"reaction_energy_with_the_by_product_in_the_gas_eV": -0.12}, "notes_on_the_results": {"doubts": ["Its top is a constrained structure, and no saddle.", "Its top is a structure with its reacting bonds held near the proposed lengths, since DFT's own scan from there met no smooth crest (a tenth of such scans rose by over 0.2 eV and then fell).", "Its product is a lower form that another search met, perhaps at another place, and no path to that form was searched.", "Other bonds changed too, or an inhibitor was pushed up, and the energies include that."]}}, {"equation": "O–[C₃H₉Si]* + HfCp₂Cl₂ → O–Hf(C₅H₅)₂Cl* + [C₃H₉Si]Cl, where the inhibitor's group is in square brackets", "doubts": ["Its way in between the inhibitors wasn't followed all the way from the gas, and may have a higher point.", "Some of these results are doubtful; see the notes after them."], "r²SCAN+rVV10": {"reaction_energy_with_the_by_product_in_the_gas_eV": 0.17}, "notes_on_the_results": {"doubts": ["Its saddle wasn't followed down to the reactants and the products.", "In the learned potential its products didn't keep the equation's bonds while they lay together on the surface, so only their energy apart is given.", "Other bonds changed too, or an inhibitor was pushed up, and the energies include that."]}}]}}, "precursor_on_a_layer_with_one_molecule_missing": {"Ru(0001)": {"note": "These take the layer as given, though r²SCAN+rVV10 doesn't show it to stay at 150 or 250 or 350 °C.", "not_searched": ["No further reaction was searched, since in the learned potential the precursor reacts freely with the face itself."], "whole_molecule": {"held_by": "bonding of its Hf to the face's Ru and bonding of its Cl to the face's Ru", "shortest_distances_Å": {"its Cl to the face's Ru": 2.51, "its Hf to the face's Ru": 2.83}, "bader_charge_of_the_bound_molecule_e": -0.32, "binding_energy_eV": {"r²SCAN+rVV10": -1.86, "rev-vdW-DF2": -1.45, "optB88-vdW": -1.51, "spread": "0.41 eV (22%)"}, "vibrations": "estimated", "desorption": {"log10_prefactor_per_second_at_250_C": 18.8, "log10_rate_constant_per_second": {"r²SCAN+rVV10": [-2.7, 4.2], "rev-vdW-DF2": [2.2, 5.4, 7.5], "optB88-vdW": [4.7, 7.0]}}}, "other_reactions": [{"equation": "HfCp₂Cl₂ → its products* (Hf–Cl parted)", "doubts": ["Some of these results are doubtful; see the notes after them."], "notes_on_the_results": {"doubts": ["No barrier was found.", "At 250 °C its product mostly falls back.", "That nothing hinders its way from the gas is the learned potential's finding alone."]}}]}, "HfO₂": {"note": "These take the layer as given, though r²SCAN+rVV10 doesn't show it to stay at 350 °C.", "cell": "1.19 nm², with 129 atoms in the slab and its layer, 1×1 k-points and a cutoff of 540 eV", "not_searched": ["The clean face's reaction HfCp₂Cl₂ → HfC₁₀H₁₀Cl* + Cl* wasn't searched here.", "The clean face's reaction HfCp₂Cl₂ → Hf(C₅H₅)₂Cl* + Cl* wasn't searched here."], "whole_molecule": {"held_by": "hydrogen bonding of its Cl to the face's H", "shortest_distances_Å": {"its Cl to the face's H": 2.44}, "height_of_its_Hf_above_the_undisturbed_layer's_highest_heavy_atom_Å": -0.7, "bader_charge_of_the_bound_molecule_e": 0.01, "binding_energy_eV": {"r²SCAN+rVV10": -1.06, "rev-vdW-DF2": -0.95, "optB88-vdW": -1.31, "HSE06-D3(BJ)": -1.33, "ωB97M-V": -1.24, "spread": "0.38 eV (36%)"}, "vibrations": "estimated", "desorption": {"log10_prefactor_per_second_at_250_C": 17.6, "log10_rate_constant_per_second": {"r²SCAN+rVV10": [6.3, 8.5, 10.0], "rev-vdW-DF2": [7.7, 9.6, 10.9], "optB88-vdW": [3.4, 6.1, 8.0], "HSE06-D3(BJ)": [3.1, 5.9, 7.8], "ωB97M-V": [4.2, 6.8, 8.5], "spread": [4.6, 3.7, 3.1]}}}, "other_reactions": [{"equation": "O–[C₃H₉Si]* + HfCp₂Cl₂ → O–Hf(C₅H₅)₂Cl* + [C₃H₉Si]Cl, where the inhibitor's group is in square brackets", "r²SCAN+rVV10": {"reaction_energy_with_the_by_product_in_the_gas_eV": -0.01}}]}}, "comparison": {"about": "These are calculated steps on ideal slabs, and no forecast of whether or where a film grows, even where the methods agree. A rule that we built on such steps called 22 of 50 published cases of selective deposition rightly (44%), where always saying “no selectivity” gets 25. What follows comes from the same states as the rates above. The precursor's uptake is how often an empty site gains it for at least a second. Where the bound molecule stays that long, every collision is assumed to count, less any that a calculated saddle before that state turns back. Otherwise it's the collisions times the chance of its likeliest reaction that leaves its central atom there. It has a range where a product can fall back or carry that atom off, or where the whole molecule, if it ignored its neighbours, would fill most sites but leaves within a second, as the further step that uses that state up takes a second or no time. Where r²SCAN+rVV10 has a by-product leave within that second, its calculated exit is the further step, and gives no range. By our own criterion the inhibitor stays where a lone molecule takes the layer's form within 100 s at 100 Pa, and then can't return to the gas within a second. A form that loses an H to a metal, or an acidic one to a bare metallic nitride's N or a metal's adsorbed O (whose hop to the metal is assumed), stays instead unless it's over 0.2 eV uphill in free energy, with that H adsorbed or gone as H₂ at 0.1 Pa, and always where we lack the H's energy. The layer is then taken to be complete, unless heat removes one of its molecules, or takes one over the top of a scission on a metal (other than a β hydrogen's), within a second, which may only thin it, and the precursor then has no rate. Nor has it where a form that wouldn't last crosses such a top, or loses one of two fragments other than H, sooner than it returns to the gas. Otherwise, where no form stays the surface is taken to be clean, though a few molecules may still break there, and where only another form does, whose layer wasn't calculated, the precursor has no rate. A layer is full by our own cut-off on what a further molecule gains, and a missing molecule's site is as it was before the inhibitor came. Further bonds, cross-links and reactions of a molecule's leftover ligands are left out, and only a few sorts of loss were searched. A form that has given off a by-product is assumed not to return, though on a hydroxylated oxide it might, by taking a neighbouring OH's proton.", "the_inhibitor's_fate": {"Ru(0001)": {"note": "These leave out a possible way of decomposing, which wasn't searched.", "r²SCAN+rVV10": ["thins or decomposes", "thins or decomposes", "thins or decomposes"], "rev-vdW-DF2": ["thins or decomposes", "thins or decomposes", "thins or decomposes"], "optB88-vdW": ["thins or decomposes", "thins or decomposes", "thins or decomposes"]}, "HfO₂": {"r²SCAN+rVV10": ["stays", "stays", "thins or decomposes"], "rev-vdW-DF2": ["stays", "stays", "thins or decomposes"], "optB88-vdW": ["stays", "stays", "thins or decomposes"], "HSE06-D3(BJ)": ["stays", "stays", "thins or decomposes"], "ωB97M-V": ["stays", "stays", "stays"]}}, "log10_of_the_precursor's_uptake_on_Ru(0001)_over_that_on_HfO₂": {"without the inhibitor": {"r²SCAN+rVV10": [0.0, 0.1, 0.4], "rev-vdW-DF2": [0.8, 1.3, 1.7], "optB88-vdW": [0.0, 0.0, 0.1], "spread": [0.8, 1.3, 1.6]}}, "at_250_C": {"the inhibitor": "By r²SCAN+rVV10, on Ru(0001) the inhibitor thins or decomposes, and on HfO₂ it stays. On Ru(0001) heat breaks up a better-held molecule of the layer in very roughly 10^-11 s (C₅H₁₄NSi* → CH₂* + C₄H₁₂NSi*, -0.7 eV), though its fragments may rejoin. What that leaves can differ from the calculated gap. On Ru(0001) H₂O removes a better-held molecule of the layer in about 10^1 s (C₅H₁₄NSi* + H₂O → SiMe₃(NMe₂) + OH*, +0.9 eV), which may only thin it, as it's crowded. What that leaves can differ from the calculated gap. On HfO₂ heat removes a better-held molecule of the layer in about 10^3 s (C₃H₉OSi* + H* → C₃H₁₀OSi, +2.3 eV). What that leaves can differ from the calculated gap. On HfO₂ H₂O removes a better-held molecule of the layer in about 10^-1 s (C₃H₉OSi* + H₂O → C₃H₁₀OSi + OH*, +0.5 eV). What that leaves can differ from the calculated gap. On HfO₂ one more molecule would still lower the free energy, by about 0.8 eV, so a real layer is probably denser, and may block better. The film's own surface is like HfO₂, so in this model further doses of the inhibitor would fare on the film as they do there.", "without the inhibitor": "By r²SCAN+rVV10, on Ru(0001) the precursor binds by 2.1 eV and stays, and is assumed to be taken up at every collision, which is an upper limit, as any barrier on its way in is left out. On HfO₂ the precursor is taken up by reacting (O–H* + HfCp₂Cl₂ → O–Hf(C₅H₅)₂Cl* + HCl), at about 10^4 s⁻¹. Its calculated uptake is within tenfold on the two by r²SCAN+rVV10 and optB88-vdW, but at least tenfold faster on Ru(0001) by rev-vdW-DF2. It's over 1 s⁻¹ on both by all 3 methods."}}, "run_times": {"about": "Measured hours of all the calculations that this pair draws on, most of which other records share. A card is a GPU.", "programs": ["dft", "dft", "PET-MAD-S 1.6.0", "dft-python", "simple-dftd3 1.7"], "r²SCAN+rVV10": {"core_hours": 2429.32, "card_hours": 0.62}, "rev-vdW-DF2": {"core_hours": 217.91}, "optB88-vdW": {"core_hours": 226.64}, "HSE06-D3(BJ)": {"core_hours": 33.62, "card_hours": 0.41}, "ωB97M-V": {"core_hours": 196.48, "card_hours": 0.82}, "searches, and other runs": {"core_hours": 801.02, "card_hours": 0.42}}}